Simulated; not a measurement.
{"formula": "MgCdSn2P4", "space_group": "I-4", "property": "surface energy and band edges", "of": {"face": "(0 0 1)", "terminations": ["half a plane of P, with CdSn at 1.45 Å beneath it as cut", "half a plane of P, with MgSn at 1.42 Å beneath it as cut"]}, "method": {"name": "r²SCAN+rVV10 on a slab, with HSE06 for the band edges that are marked so", "program": "dft", "known_error": "In our tests on ten faces, ionisation energies were on average 0.4 eV off in HSE06 and 0.8 in r²SCAN, and up to 1.1 and 1.7 too low (MgO), and seven faces' affinities 0.3 and 0.4 eV off on average, and up to 0.9 and 1.2; the surface energy is untested."}, "notes": ["The band edges are the crystal's own, and leave out the face's states in the gap, which either side may hold.", "The cut leaves half of one plane on each side, and a face that ends in a whole plane can have very different values.", "The cut breaks 5.7 Sn–P (2.51 to 2.52 Å), 2.9 Cd–P (2.57 Å) and 2.9 Mg–P (2.53 Å) bonds per nm², for the two new faces together.", "The slab's two sides differ, so its energy and stress are their means, and any pair of numbers is in the order of the terminations.", "The slab is bare and stoichiometric. A learned potential (PET-OMat) chose its cut and starting positions, from which r²SCAN+rVV10 relaxed it, with its middle held. A reconstruction may have been missed.", "The values leave out spin–orbit coupling.", "The remaining notes are on the crystal's structure and ground state.", "The gap in r²SCAN+rVV10 is typically 20 to 30% too narrow, by our tests."], "caution": "Some of these results are doubtful; see the notes after them.", "values": {"mean_surface_energy_J_per_m2": 0.92, "ionisation_energy_eV": [5.58, 5.56], "electron_affinity_eV": [4.24, 4.22], "ionisation_energy_hse06_eV": [5.8, 5.79], "electron_affinity_hse06_eV": [4.08, 4.07], "filled_surface_states_above_valence_top_eV": 0.47, "empty_surface_states_below_conduction_bottom_eV": 0.29, "mean_tensile_surface_stress_averaged_over_directions_N_per_m": 1.1, "outer_atoms_move_out_from_slab_middle_A": [{"P": 0.04}, {"P": 0.08}]}, "structure": {"cell": {"a": 5.898, "c": 11.496}, "sites": [["Mg", "2a", 0, 0, 0], ["Cd", "2c", 0, 0.5, 0.25], ["Sn", "2b", 0, 0, 0.5], ["Sn", "2d", 0, 0.5, 0.75], ["P", "8g", 0.2447, 0.2529, 0.6236]], "relaxed_in": "r²SCAN+rVV10", "starting_structure": "a calculated one from the Open Quantum Materials Database", "slab": {"atoms": 64, "thickness_A": 23.0, "surface_cell": {"a": 5.9, "b": 11.8, "gamma": 90.0}}}, "ground_state": {"method": "r²SCAN+rVV10", "program": "dft", "energy_above_hull_meV_per_atom": 0, "magnetic_order": "none"}, "notes_on_the_results": {"notes": ["Relaxing forms new P–P bonds of 2.20 Å.", "It moves Sn atoms by up to 1.1 Å, so the values are of a face that has rearranged, and may no longer end as it was cut.", "Another cut of this face gives 0.96 J/m², as the mean of its two sides.", "Another cut of this face, which the learned potential puts about as low or lower, wasn't calculated to the end or failed a check."]}, "run_times": {"this_property": ["The learned potential PET-OMat, first guess at the structure, which DFT may not use (8 atoms): 7 s on 4 vCPUs (Intel Xeon).", "The learned potential PET-OMat, screening and relaxations of candidate slabs, 4 runs (at most 128 atoms): from 22 s (1 face) to 3.5 min (14 faces) on 16 vCPUs, summing to 5.9 min.", "r²SCAN+rVV10 single point, 31 runs: from 9 s (16 atoms, 40 k-points) to 3.7 min (64 atoms, 50 k-points, cell with vacuum) on 16 vCPUs, summing to 34 min.", "r²SCAN+rVV10 single point, 10 runs: from 7 s (8 atoms, 54 k-points) to 37 s (16 atoms, 90 k-points) on 4 vCPUs, summing to 3.9 min.", "r²SCAN+rVV10 single point (48 atoms, 15 k-points, cell with vacuum): 4 s on one H100 GPU.", "r²SCAN+rVV10 relaxation in a fixed cell (24 atoms, 9 k-points, cell with vacuum, 6 steps): 61 s on 4 vCPUs (AMD EPYC).", "r²SCAN+rVV10 relaxation in a fixed cell, 9 runs (cell with vacuum): from 43 s (48 atoms, 4 k-points, 5 steps) to 3.6 min (64 atoms, 21 k-points, 7 steps) on 16 vCPUs (AMD EPYC), summing to 14 min.", "r²SCAN+rVV10 relaxation in a fixed cell (48 atoms, 6 k-points, cell with vacuum, 6 steps): 6 s on one H100 GPU.", "r²SCAN+rVV10 single point with band energies, 4 runs (cell with vacuum): from 37 s (40 atoms, 9 k-points, bands at 20 k-points) to 2.9 min (64 atoms, 15 k-points, bands at 22 k-points) on 16 vCPUs (AMD EPYC), summing to 7.1 min.", "r²SCAN+rVV10 single point with band energies, 2 runs (8 atoms, bands at 1 k-point): 10 s (75 k-points) and 10 s (32 k-points) on 4 vCPUs.", "HSE06 single point with band energies (8 atoms, 75 k-points, bands at 3 k-points): 29 s on 16 vCPUs (AMD EPYC).", "HSE06 single point, 4 runs (cell with vacuum): from 2.4 min (24 atoms, 4 k-points) to 33 min (48 atoms, 4 k-points) on 16 vCPUs (AMD EPYC), summing to 92 min.", "HSE06 single point, unfinished (48 atoms, 8 k-points, cell with vacuum): 5.0 h on 16 vCPUs (AMD EPYC).", "Together these used 121 vCPU-hours and 10 s of an H100.", "These runs were for 7 cuts of its faces together."]}}